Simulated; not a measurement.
{"formula": "PtAuZn2", "space_group": "Pmmm", "property": "plasma frequency and Fermi velocity", "method": {"name": "r²SCAN", "program": "The DFT code and BoltzTraP2 26.3.1", "known_error": "In our tests on 28 metals, its plasma frequencies missed the measured ones by 13% in the median and were mostly too high, most of all in the magnets Fe and FeSn, at 1.7 and 2.6 times the measured."}, "notes": ["BoltzTraP2 interpolated the bands from 3653 irreducible k-points. The sums over the Fermi surface are at 300 K, without spin–orbit coupling. The plasma frequency is Drude's, unscreened. All electrons are taken to have one mean free path λ, which isn't calculated. Correlations that make electrons heavier are left out."], "structure": {"cell": {"a": 2.884, "b": 3.651, "c": 5.646}, "sites": [["Pt", "1a", 0, 0, 0], ["Au", "1c", 0, 0, 0.5], ["Zn", "2t", 0.5, 0.5, 0.2371]], "relaxed_in": "r²SCAN", "starting_structure": "a calculated one from the Alexandria database"}, "values": {"plasma_frequency_eV": 7.59, "rms_fermi_velocity_1e5_m_per_s": 11.2, "resistivity_times_mean_free_path_1e-16_ohm_m2": 10.5, "lowest_plasma_frequency_eV": 6.41, "highest_plasma_frequency_eV": 9.1, "resistivity_times_mean_free_path_along_best_axis_1e-16_ohm_m2": 7.62, "resistivity_times_mean_free_path_along_worst_axis_1e-16_ohm_m2": 14.6}, "ground_state": {"method": "r²SCAN", "program": "dft", "energy_above_hull_meV_per_atom": 19, "magnetic_order": "none"}, "notes_on_the_results": {"notes": ["The plasma frequency is 9.10 eV along b, 6.99 along a and 6.41 along c, with a root mean square of 7.59. On their own k-mesh, these sums have 0.26 states per eV and atom at the Fermi level.", "The resistivity times λ is 7.62 × 10⁻¹⁶ Ω m² along b, 11.5 along a and 14.6 along c, with a harmonic mean of 10.5."]}, "run_times": {"this_property": ["r²SCAN single point with band energies, 5 runs (4 atoms, 700 k-points): from 10 s (bands at 210 k-points) to 16 s (bands at 320 k-points) on 4 vCPUs, summing to 67 s.", "r²SCAN single point with band energies, 3 runs (4 atoms, 700 k-points): from 8 s (bands at 1,368 k-points) to 9 s (bands at 1,826 k-points) on 16 vCPUs (AMD EPYC), summing to 26 s.", "BoltzTraP2, band interpolation and Boltzmann transport, 3 runs (4 atoms, 4 bands): from 10 s (539 irreducible k-points) to 17 s (1,368 irreducible k-points) on 4 vCPUs (Intel Xeon), summing to 38 s.", "BoltzTraP2, band interpolation and Boltzmann transport (4 atoms, 4 bands, 3,653 irreducible k-points): 63 s on 32 vCPUs (AMD EPYC).", "Together these used 48 vCPU-minutes."]}}